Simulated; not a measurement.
{"formula": "Sm2O3", "space_group": "C2/m", "property": "relaxed structure and ground state", "method": {"name": "vdW-DF2", "program": "VASP 6.6.1", "in_general": "The crystal is relaxed with density functional theory in VASP, a plane-wave PAW code, using vdW-DF2, a nonlocal van der Waals functional, with spin. DFT starts from a learned potential's guess (PET-MAD or PET-OMat) where that lies near the starting structure, and from the starting structure too where the guess goes far. A few collinear magnetic orders are tried wherever a moment survives, and the relaxation keeps the starting symmetry unless such an order lowers it. All this is at 0 K, for perfectly ordered crystals, without zero-point energy, spin–orbit coupling or a Hubbard U. VASP gives the energies, forces and stresses, and our own optimiser moves the atoms and the cell, with the stress corrected for the finite cutoff.", "caveats": ["Holding 4f in the core can leave false steps in formation energy against La and Lu, which keep it in the valence. We haven't measured them in vdW-DF2. A frozen 4f shell overstates the lanthanides' contraction. In our r²SCAN tests against measured cells, insulators' volumes were typically 2% too large with Pr or Nd and 1 to 2% too small with Dy to Tm, against 0.5% too large with Y, La or Lu.", "Our PAW files hold the 4f electrons of Sm in the core, as those of a trivalent ion, so its 4f moments and levels are left out unless a method treats that shell by name."]}, "notes": ["Sm is calculated as trivalent, with its 4f electrons held in the core, so their moment and levels are left out.", "Holding 4f in the core can leave false steps in formation energy against La and Lu, which keep it in the valence. We haven't measured them in vdW-DF2. A frozen 4f shell overstates the lanthanides' contraction. In our r²SCAN tests against measured cells, insulators' volumes were typically 2% too large with Pr or Nd and 1 to 2% too small with Dy to Tm, against 0.5% too large with Y, La or Lu."], "values": {"volume_Å3_per_atom": 16.1, "density_g_per_cm3": 7.2, "formation_energy_eV_per_atom": -3.747, "band_gap_eV": 3.71, "least_direct_gap_eV": 3.85, "magnetic_order_without_4f_moments": "none"}, "structure": {"cell": {"a": 14.714, "b": 3.679, "c": 9.069, "beta": 100.42}, "sites": [["Sm", "4i", 0.1346, 0, 0.4894], ["Sm", "4i", 0.1915, 0, 0.138], ["Sm", "4i", 0.4673, 0, 0.1864], ["O", "2a", 0, 0, 0], ["O", "4i", 0.0287, 0, 0.6567], ["O", "4i", 0.2948, 0, 0.3759], ["O", "4i", 0.325, 0, 0.0295], ["O", "4i", 0.3722, 0, 0.7172]], "relaxed_in": "vdW-DF2", "starting_structure": "a measured one from the Crystallography Open Database", "before_relaxation": {"space_group": "C2/m", "cell": {"a": 14.197, "b": 3.627, "c": 8.856, "beta": 99.99}, "sites": [["Sm", "4i", 0.1346, 0, 0.49], ["Sm", "4i", 0.19, 0, 0.1378], ["Sm", "4i", 0.4663, 0, 0.1879], ["O", "2a", 0, 0, 0], ["O", "4i", 0.0259, 0, 0.6562], ["O", "4i", 0.2984, 0, 0.3738], ["O", "4i", 0.325, 0, 0.0265], ["O", "4i", 0.3711, 0, 0.7136]]}}, "measured": ["Measured at an unlisted temperature: a = 14.197 Å, b = 3.627 Å, c = 8.856 Å and β = 99.99° (Schleid and Meyer, Journal of the Less-Common Metals 149, 73, 1989; COD 1530724). The relaxed volume is 7.5% larger. In the measured cell, the relaxed fractional coordinates put every atom within 0.06 Å of its measured place."], "notes_on_the_results": {"notes": ["Relaxed Sm₂O₃: space group C2/m, 15 atoms in the primitive cell, 16.10 Å³ per atom, 7.20 g/cm³", "Neighbours: Sm1 has 7 O at 2.34 to 2.74 Å. Sm2 has 7 O (6 at 2.35 to 2.54 and 1 at 2.87 Å). Sm3 has 6 O at 2.31 to 2.60 Å [SmO₆ octahedron, uneven bonds, angles 81 to 107°; 1 more O at 3.31 Å]. O1 has 6 Sm (4 at 2.60 and 2 at 2.87 Å). O2 has 4 Sm (2 at 2.32, 1 at 2.36 and 1 at 2.52 Å). O3 has 4 Sm (2 at 2.34, 1 at 2.40 and 1 at 2.74 Å). O4 has 4 Sm (1 at 2.31, 1 at 2.35 and 2 at 2.37 Å). O5 has 5 Sm (1 at 2.37, 2 at 2.54 and 2 at 2.61 Å). The shortest Sm–Sm distance is 3.44 Å.", "Formation energy: −3.747 eV per atom, from rhombohedral Sm (space group R-3m) and O₂ molecules.", "Magnetism: no moments survive from a start with parallel spins. Sm's 4f moment is left out, since its 4f electrons are held in the core.", "Band gap (vdW-DF2): 3.71 eV, indirect, from Γ to the zone-boundary point k = (1, 0, 0). The least direct gap is 3.85 eV, at Γ. Here k is in the reciprocal axes of the conventional cell."]}, "run_times": {"this_calculation": ["VASP, vdW-DF2 single point, 2 runs (15 atoms): 47 s (25 k-points, spin-polarised, light settings) and 67 s (96 k-points) on 32 vCPUs (Intel Xeon).", "The learned potential PET-OMat, finite-difference Hessian to precondition DFT's relaxation (15 atoms): 9 s on 4 vCPUs (Intel Xeon).", "VASP, vdW-DF2 relaxation (15 atoms, 25 k-points, 4 steps): 99 s on 32 vCPUs (Intel Xeon).", "VASP, vdW-DF2 single point with band energies (15 atoms, 48 k-points, bands at 110 k-points): 2.9 min on 32 vCPUs (Intel Xeon).", "Together these used 3.5 vCPU-hours."]}}